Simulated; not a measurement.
{"formula": "Cu2HgSiS4", "space_group": "I-42m", "property": "effective masses", "method": {"name": "r²SCAN without spin–orbit coupling or phonons, as the bare bands' conductivity masses, averaged over each edge's carriers at 300 K", "program": "The DFT code and BoltzTraP2 26.3.1"}, "notes": ["A carrier's mass is the harmonic mean over directions.", "The distance to the next band is the least at one k-point, among the states within 0.1 eV of the edge.", "Spin–orbit coupling splits a degenerate valence top, and can make the holes' density-of-states mass lighter.", "The remaining notes are on the crystal's structure and ground state.", "r²SCAN puts Cu's and Ag's filled d levels too high, so such a compound's gap is typically 0.6 to 1.1 eV too narrow, and can close."], "caution": "Some of these results are doubtful; see the notes after them.", "structure": {"cell": {"a": 5.467, "c": 10.276}, "sites": [["Cu", "4d", 0, 0.5, 0.25], ["Hg", "2a", 0, 0, 0], ["Si", "2b", 0, 0, 0.5], ["S", "8i", 0.2167, 0.2167, 0.3692]], "relaxed_in": "r²SCAN", "starting_structure": "a calculated one from the Alexandria database"}, "values": {"electron_mass_mₑ": 0.21, "electron_masses_by_direction_mₑ": {"in the ab plane": 0.19, "along c": 0.27}, "electron_density_of_states_mass_mₑ": 0.19, "effective_density_of_conduction_states_at_300_K_per_cm3": 2.2e+18, "conduction_bottom_at": "Γ", "distance_to_the_next_conduction_band_eV": 1.57, "hole_mass_mₑ": 1.0, "hole_masses_by_direction_mₑ": {"in the ab plane": 1.1, "along c": 0.96}, "hole_density_of_states_mass_mₑ": 2.8, "effective_density_of_valence_states_at_300_K_per_cm3": 1.2e+20, "valence_top_at": "Γ", "distance_to_the_next_valence_band_eV": 0.0}, "ground_state": {"method": "r²SCAN", "program": "dft", "energy_above_hull_meV_per_atom": 0, "magnetic_order": "none"}, "notes_on_the_results": {"notes": ["Two bands meet at the valence top.", "The gap of these bands, 0.70 eV, is well under HSE06's with spin–orbit coupling, 1.55, so a light band's mass is probably too light."], "on_the_method": {"known_error": "These bands' gap is far from HSE06's, which our tests don't cover, and a light band's mass can then be off by a factor of two or more."}}, "run_times": {"this_property": ["r²SCAN single point with band energies, 2 runs (8 atoms, 147 k-points): 11 s (bands at 46 k-points) and 14 s (bands at 79 k-points) on 4 vCPUs (AMD EPYC).", "r²SCAN single point with band energies, 4 runs (8 atoms, 147 k-points): from 8 s to 12 s (both of those: bands at 320 k-points) on 16 vCPUs (AMD EPYC), summing to 43 s.", "BoltzTraP2, band interpolation and Boltzmann transport (8 atoms, 4 bands, 604 irreducible k-points): 24 s on 4 vCPUs (AMD EPYC).", "Together these used 15 vCPU-minutes."]}}